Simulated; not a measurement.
{"material": "amorphous Hf₀.₇Ta₀.₃O₂.₁₅ on monolayer MoS₂", "family": "amorphous insulators on monolayer channels", "design": {"channel": "MoS2", "host": "Hf", "guest": "Ta", "share": 0.3, "nitrogen": 0}, "what": "one periodic stack of amorphous Hf₀.₇Ta₀.₃O₂.₁₅ and monolayer MoS₂, with two interfaces", "formula": "Hf24Mo12Ta10H8O77S24", "method": "A stack is periodic, with one perfect trigonal prismatic sheet of 12 formula units between the two faces of a film of the insulator. The film was melted and quenched alone by the learned potential PET-MAD, with every mass set to 25 u, and four hydrogens on each face, which extra anions balance (two H₂O in an oxide). Restraints kept it within 21 Å, the anions apart, and each hydrogen on an anion near its face. That potential, with D3's dispersion, laid the sheet on the film and set the stack's height. Then r²SCAN+rVV10 relaxed its atoms for up to about eight steps at Γ, and r²SCAN at one other k-point lined up the sheet and the film's middle by the potentials at their atoms. The insulator's edges are medians over 6 cells of the glass alone, which PET-MAD quenched and r²SCAN relaxed. They are from PBE0 with 1/ε∞ of exact exchange, in one snapshot of PET-MAD's zero-point and 300 K vibrations. The sheet is cut from the 2H crystal, as r²SCAN+rVV10 relaxes that. Its edges are the free sheet's in HSE06, each moved as spin–orbit coupling moves r²SCAN's. The code is our DFT code, but for the crystal, the spin–orbit shifts and the glass's ε∞, which are VASP's.", "check_against_measurements": {"summary": "This method failed its check, against 20 barriers for holes by photoemission on MoS₂ and WS₂ of one or more layers. A change of insulator was 1.31 eV off (root mean square), where 0.5 was allowed and predicting no change gives 1.28. The values were 1.0 eV off, and the worst, one each of TiO₂ and ZnO, 2.5 eV. Three changes of channel on silica were 0.95 eV off, against 0.57. Six conduction edges by internal photoemission were from 0.4 eV too low to 1.4 eV too high. These figures are from before hydrogen was tethered to the anions in the melt. The channel's gap, which the barrier for electrons subtracts, is unchecked, as are the density, the permittivity and the bonds.", "properties": {}}, "caveats": ["The barriers rest on the dipoles of the film's faces, which the potential and the assumed amount of hydrogen set, and the standard errors leave that out. The potential feels no long-range field, and nothing keeps a film unpolarised. So a stack's barriers are for the film's middle, between faces whose own can differ by 2 eV. An insulator that is grown on a sheet may meet it quite differently, and its screening of the sheet's gap isn't included.", "A stack has a gap if r²SCAN gives it over 0.3 eV at its one k-point. The others are averaged in, and the mean is unsound if they are the majority.", "By our own rule, a cell is partly crystallised if its cations' strongest Bragg peak is over half a perfect crystal's. Glassy ones have 0.15 to 0.4 of it, and some lie between.", "The hybrid's gaps of these glasses can miss those of real films by about 2 eV either way. Silica's is 9.9 eV against a measured 8.9 (Afanas'ev and Stesmans, 2000).", "The quick quench leaves defects in some films, such as molecules of water, or silicon with under four anions."], "against_photoemission": "This very pair wasn't compared. In the check's HfO₂ on multilayer MoS₂, the barrier for holes is 0.19 eV above the median of 2 series of measurements (whose values span 0.2 eV). This design may miss by another amount.", "this_stack": {"electron_barrier_ev": 2.07, "hole_barrier_ev": 1.604, "r2scan_gap_at_one_k_point_ev": 2.121}, "mean_of_all_stacks": {"electron_barrier_ev": 1.835, "hole_barrier_ev": 1.841, "percent_with_a_gap": 100.0}, "partly_crystallised": false, "strongest_bragg_peak_of_the_cations": 0.186, "closest_pair_across_without_hydrogen": {"atoms": "S–O", "angstrom": 3.05}, "hydrogens_on_no_anion": 0, "oxygens_with_two_or_more_hydrogens": 1, "quench_ps": 13.8, "structure_from_learned_potential": {"lattice_angstrom": [[11.0, 0.0, 0.0], [-5.5, 9.526, 0.0], [0.0, 0.0, 23.794]], "sites_fractional": [["Mo", 0.1708, 0.6745, 0.0642], ["S", 0.8386, 0.3407, 0.998], ["S", 0.8374, 0.3406, 0.1286], ["Mo", 0.3378, 0.0063, 0.0638], ["S", 0.0053, 0.6744, 0.9981], ["S", 0.0034, 0.6745, 0.1289], ["Mo", 0.1718, 0.1741, 0.0643], ["S", 0.8384, 0.8415, 0.9971], ["S", 0.8374, 0.8414, 0.1281], ["Mo", 0.3363, 0.5073, 0.0645], ["S", 0.0073, 0.1772, 0.9991], ["S", 0.0038, 0.1739, 0.129], ["Mo", 0.5031, 0.8403, 0.0636], ["S", 0.1699, 0.5081, 0.9992], ["S", 0.1701, 0.5079, 0.13], ["Mo", 0.5038, 0.3399, 0.0637], ["S", 0.1716, 0.0069, 0.9988], ["S", 0.1705, 0.0059, 0.129], ["Mo", 0.6707, 0.6755, 0.0627], ["S", 0.3382, 0.3419, 0.9993], ["S", 0.3381, 0.3408, 0.1297], ["Mo", 0.8379, 0.0075, 0.0629], ["S", 0.5012, 0.6725, 0.9986], ["S", 0.5049, 0.6752, 0.1289], ["Mo", 0.6711, 0.1739, 0.0632], ["S", 0.3368, 0.8399, 0.9985], ["S", 0.3379, 0.8409, 0.1293], ["Mo", 0.8382, 0.5075, 0.0632], ["S", 0.5036, 0.1734, 0.9981], ["S", 0.5046, 0.1736, 0.1288], ["Mo", 0.0039, 0.8404, 0.0632], ["S", 0.6704, 0.5071, 0.998], ["S", 0.6706, 0.5095, 0.1274], ["Mo", 0.0046, 0.3417, 0.0641], ["S", 0.6704, 0.0066, 0.9978], ["S", 0.6713, 0.0075, 0.1285], ["Ta", 0.7536, 0.8544, 0.4928], ["Hf", 0.3397, 0.2144, 0.3419], ["O", 0.3578, 0.629, 0.2915], ["Hf", 0.7978, 0.0427, 0.6917], ["O", 0.1895, 0.2717, 0.6706], ["Ta", 0.0161, 0.7015, 0.4069], ["O", 0.4025, 0.8377, 0.6317], ["O", 0.1554, 0.5784, 0.5156], ["O", 0.6425, 0.8829, 0.437], ["Hf", 0.9663, 0.5273, 0.5322], ["Ta", 0.7911, 0.1782, 0.5682], ["O", 0.2443, 0.5665, 0.6299], ["O", 0.3471, 0.78, 0.4444], ["O", 0.2702, 0.7972, 0.7348], ["O", 0.0499, 0.529, 0.6928], ["Hf", 0.5349, 0.2018, 0.746], ["Hf", 0.3211, 0.3921, 0.739], ["Hf", 0.0583, 0.3656, 0.6505], ["O", 0.1773, 0.3471, 0.5028], ["O", 0.224, 0.1848, 0.8822], ["O", 0.6137, 0.026, 0.8512], ["O", 0.1434, 0.0628, 0.3291], ["Ta", 0.4947, 0.8993, 0.4888], ["Hf", 0.3057, 0.5674, 0.4735], ["O", 0.351, 0.7619, 0.851], ["Hf", 0.6208, 0.6948, 0.7333], ["Hf", 0.097, 0.2958, 0.8559], ["O", 0.7584, 0.2637, 0.3939], ["O", 0.966, 0.6448, 0.7784], ["O", 0.2611, 0.974, 0.6255], ["Ta", 0.034, 0.2864, 0.4465], ["O", 0.1077, 0.8251, 0.467], ["O", 0.5198, 0.9263, 0.3403], ["O", 0.494, 0.5362, 0.7939], ["O", 0.1527, 0.9898, 0.7319], ["O", 0.3848, 0.3526, 0.2827], ["Ta", 0.3916, 0.6126, 0.8351], ["O", 0.7488, 0.7678, 0.5645], ["O", 0.524, 0.5448, 0.5909], ["O", 0.9214, 0.2651, 0.7143], ["Hf", 0.2194, 0.0905, 0.8073], ["O", 0.559, 0.281, 0.3485], ["Hf", 0.9835, 0.0, 0.3799], ["O", 0.3893, 0.9581, 0.534], ["Hf", 0.4809, 0.0528, 0.6154], ["Hf", 0.5821, 0.2439, 0.4331], ["O", 0.3879, 0.2594, 0.7626], ["O", 0.6492, 0.6534, 0.32], ["O", 0.1291, 0.455, 0.4122], ["O", 0.0243, 0.9314, 0.5873], ["O", 0.9199, 0.3806, 0.5952], ["Hf", 0.8233, 0.9251, 0.8398], ["O", 0.7827, 0.9955, 0.7732], ["O", 0.7894, 0.5527, 0.5638], ["Hf", 0.1272, 0.0565, 0.6567], ["Hf", 0.1911, 0.7253, 0.6566], ["O", 0.7061, 0.9916, 0.5325], ["Ta", 0.4151, 0.8852, 0.7847], ["O", 0.6212, 0.7721, 0.8741], ["O", 0.4664, 0.7314, 0.531], ["O", 0.8996, 0.135, 0.3969], ["Hf", 0.3174, 0.2761, 0.4739], ["Hf", 0.9292, 0.439, 0.7635], ["O", 0.9343, 0.109, 0.8773], ["Hf", 0.8823, 0.7308, 0.6149], ["Ta", 0.7012, 0.057, 0.3682], ["O", 0.7215, 0.3974, 0.2408], ["O", 0.2505, 0.508, 0.7802], ["O", 0.5001, 0.2024, 0.6664], ["O", 0.5616, 0.3602, 0.493], ["O", 0.9279, 0.7921, 0.3765], ["O", 0.8974, 0.5373, 0.3381], ["O", 0.6271, 0.1867, 0.5541], ["O", 0.3715, 0.3737, 0.3895], ["O", 0.7442, 0.157, 0.3], ["O", 0.7238, 0.348, 0.765], ["O", 0.9299, 0.9497, 0.4665], ["O", 0.1305, 0.1779, 0.4266], ["O", 0.6926, 0.6684, 0.4658], ["O", 0.9836, 0.3789, 0.8314], ["O", 0.9317, 0.963, 0.6876], ["O", 0.5715, 0.0585, 0.4378], ["O", 0.0603, 0.7087, 0.5809], ["Hf", 0.1832, 0.9324, 0.5407], ["O", 0.7891, 0.9384, 0.3375], ["O", 0.2596, 0.1348, 0.5345], ["O", 0.4071, 0.6225, 0.3964], ["O", 0.782, 0.6794, 0.6914], ["O", 0.4491, 0.5548, 0.6885], ["Ta", 0.9543, 0.7926, 0.7494], ["O", 0.1648, 0.735, 0.3588], ["O", 0.6354, 0.826, 0.669], ["Hf", 0.4445, 0.5284, 0.327], ["O", 0.3795, 0.0417, 0.8081], ["O", 0.281, 0.4713, 0.8868], ["O", 0.5592, 0.0317, 0.7389], ["O", 0.6784, 0.0868, 0.6375], ["Hf", 0.7452, 0.3371, 0.3137], ["O", 0.7791, 0.7488, 0.79], ["O", 0.8952, 0.2808, 0.4978], ["O", 0.15, 0.2322, 0.7872], ["O", 0.0315, 0.7698, 0.6774], ["O", 0.5033, 0.7712, 0.7716], ["O", 0.4302, 0.4859, 0.4928], ["O", 0.931, 0.1585, 0.6161], ["O", 0.0139, 0.9253, 0.8199], ["O", 0.9057, 0.5431, 0.4537], ["Hf", 0.4604, 0.6828, 0.6205], ["Hf", 0.3503, 0.743, 0.3531], ["Ta", 0.6191, 0.5415, 0.5282], ["O", 0.3735, 0.1503, 0.4245], ["H", 0.7239, 0.6594, 0.3433], ["H", 0.7287, 0.8406, 0.325], ["H", 0.9258, 0.5948, 0.3047], ["H", 0.6906, 0.4365, 0.2119], ["H", 0.5978, 0.8117, 0.9057], ["H", 0.5973, 0.0668, 0.8842], ["H", 0.2395, 0.1664, 0.9202], ["H", 0.6946, 0.1004, 0.8322]]}, "structure_after_r2scan": {"lattice_angstrom": [[11.0, 0.0, 0.0], [-5.5, 9.526, 0.0], [0.0, 0.0, 23.794]], "sites_fractional": [["Mo", 0.1817, 0.719, 0.0706], ["S", 0.8481, 0.3861, 0.0047], ["S", 0.8492, 0.3854, 0.1359], ["Mo", 0.3486, 0.0519, 0.0707], ["S", 0.0146, 0.7184, 0.005], ["S", 0.0146, 0.7188, 0.1364], ["Mo", 0.1825, 0.2199, 0.0707], ["S", 0.8479, 0.8849, 0.0041], ["S", 0.8477, 0.8865, 0.1358], ["Mo", 0.3478, 0.5519, 0.0705], ["S", 0.0174, 0.2212, 0.0043], ["S", 0.0146, 0.2191, 0.1356], ["Mo", 0.515, 0.8861, 0.0704], ["S", 0.1821, 0.5535, 0.0046], ["S", 0.1814, 0.5521, 0.1362], ["Mo", 0.5148, 0.3856, 0.071], ["S", 0.1814, 0.0514, 0.006], ["S", 0.1814, 0.0521, 0.1363], ["Mo", 0.6816, 0.7192, 0.0702], ["S", 0.3494, 0.3859, 0.0052], ["S", 0.3481, 0.3861, 0.1366], ["Mo", 0.8488, 0.0527, 0.0694], ["S", 0.514, 0.7189, 0.0051], ["S", 0.5149, 0.7191, 0.1361], ["Mo", 0.6818, 0.2191, 0.0704], ["S", 0.3482, 0.8856, 0.0048], ["S", 0.3487, 0.8855, 0.1364], ["Mo", 0.848, 0.5521, 0.0707], ["S", 0.5147, 0.2191, 0.0049], ["S", 0.5145, 0.2177, 0.1361], ["Mo", 0.0138, 0.8848, 0.0706], ["S", 0.6812, 0.5518, 0.005], ["S", 0.6818, 0.5536, 0.1362], ["Mo", 0.0155, 0.3865, 0.07], ["S", 0.6812, 0.0526, 0.0043], ["S", 0.6828, 0.0526, 0.1357], ["Ta", 0.7525, 0.843, 0.4904], ["Hf", 0.3402, 0.2033, 0.3382], ["O", 0.3552, 0.6166, 0.2887], ["Hf", 0.7956, 0.0292, 0.6897], ["O", 0.186, 0.2564, 0.6692], ["Ta", 0.0118, 0.6883, 0.4038], ["O", 0.3999, 0.8242, 0.6285], ["O", 0.1537, 0.5672, 0.5122], ["O", 0.6403, 0.869, 0.4346], ["Hf", 0.9643, 0.5149, 0.5291], ["Ta", 0.7892, 0.1667, 0.5665], ["O", 0.2417, 0.552, 0.6271], ["O", 0.347, 0.7701, 0.4409], ["O", 0.2717, 0.7841, 0.732], ["O", 0.048, 0.5172, 0.6903], ["Hf", 0.5338, 0.1871, 0.7448], ["Hf", 0.3194, 0.3779, 0.7377], ["Hf", 0.0571, 0.3537, 0.6481], ["O", 0.1764, 0.3368, 0.4995], ["O", 0.2197, 0.1673, 0.8817], ["O", 0.6182, 0.006, 0.8497], ["O", 0.1418, 0.0544, 0.3259], ["Ta", 0.4941, 0.8873, 0.4858], ["Hf", 0.305, 0.5562, 0.4707], ["O", 0.3491, 0.7474, 0.8489], ["Hf", 0.6175, 0.6773, 0.7306], ["Hf", 0.0936, 0.2788, 0.8559], ["O", 0.7578, 0.2546, 0.3891], ["O", 0.9639, 0.6322, 0.776], ["O", 0.259, 0.9608, 0.623], ["Ta", 0.0318, 0.2757, 0.4438], ["O", 0.1045, 0.8114, 0.464], ["O", 0.5186, 0.9146, 0.3377], ["O", 0.4913, 0.5194, 0.7916], ["O", 0.1505, 0.9762, 0.7305], ["O", 0.3951, 0.3445, 0.2789], ["Ta", 0.3907, 0.5985, 0.8338], ["O", 0.747, 0.7552, 0.5621], ["O", 0.5215, 0.5332, 0.5876], ["O", 0.92, 0.2538, 0.7118], ["Hf", 0.2182, 0.0776, 0.8055], ["O", 0.5573, 0.2663, 0.346], ["Hf", 0.9818, 0.9899, 0.3769], ["O", 0.3879, 0.9457, 0.5311], ["Hf", 0.4787, 0.0394, 0.6132], ["Hf", 0.5814, 0.2316, 0.4301], ["O", 0.3856, 0.244, 0.761], ["O", 0.6479, 0.6421, 0.3189], ["O", 0.1268, 0.4434, 0.4083], ["O", 0.0229, 0.9185, 0.5847], ["O", 0.9189, 0.3686, 0.5926], ["Hf", 0.8183, 0.9121, 0.8381], ["O", 0.788, 0.9899, 0.7716], ["O", 0.7883, 0.5405, 0.5612], ["Hf", 0.1252, 0.0418, 0.6549], ["Hf", 0.1887, 0.7126, 0.6541], ["O", 0.7066, 0.9816, 0.5296], ["Ta", 0.415, 0.8705, 0.7829], ["O", 0.6155, 0.7468, 0.873], ["O", 0.4658, 0.7202, 0.528], ["O", 0.8971, 0.1237, 0.3941], ["Hf", 0.3147, 0.2629, 0.4707], ["Hf", 0.9285, 0.4244, 0.7612], ["O", 0.9317, 0.0924, 0.8785], ["Hf", 0.881, 0.7184, 0.6127], ["Ta", 0.7008, 0.0484, 0.364], ["O", 0.675, 0.3739, 0.2414], ["O", 0.2522, 0.4984, 0.7773], ["O", 0.4982, 0.1863, 0.6655], ["O", 0.561, 0.3487, 0.4893], ["O", 0.9267, 0.7828, 0.3737], ["O", 0.8847, 0.5301, 0.3332], ["O", 0.6251, 0.1756, 0.5524], ["O", 0.364, 0.3596, 0.3854], ["O", 0.7437, 0.1473, 0.2952], ["O", 0.7235, 0.3341, 0.7628], ["O", 0.9282, 0.9375, 0.4637], ["O", 0.1265, 0.1647, 0.4247], ["O", 0.6913, 0.6565, 0.463], ["O", 0.9829, 0.3629, 0.8289], ["O", 0.9286, 0.9478, 0.6851], ["O", 0.5742, 0.0482, 0.4348], ["O", 0.0592, 0.6961, 0.5782], ["Hf", 0.1813, 0.9191, 0.5379], ["O", 0.7884, 0.9297, 0.3336], ["O", 0.258, 0.1214, 0.5309], ["O", 0.4057, 0.6111, 0.3935], ["O", 0.7799, 0.6644, 0.6891], ["O", 0.4453, 0.5396, 0.6859], ["Ta", 0.9521, 0.7801, 0.7475], ["O", 0.1613, 0.7205, 0.3566], ["O", 0.6328, 0.8118, 0.6675], ["Hf", 0.4427, 0.5171, 0.3246], ["O", 0.3774, 0.0254, 0.806], ["O", 0.2766, 0.4581, 0.8855], ["O", 0.5614, 0.019, 0.7379], ["O", 0.6757, 0.0727, 0.6353], ["Hf", 0.742, 0.3261, 0.3092], ["O", 0.7766, 0.739, 0.7874], ["O", 0.8935, 0.2705, 0.4954], ["O", 0.1501, 0.2209, 0.7867], ["O", 0.0308, 0.7606, 0.6748], ["O", 0.5066, 0.7588, 0.7708], ["O", 0.4281, 0.4731, 0.4898], ["O", 0.928, 0.1459, 0.6143], ["O", 0.0101, 0.9135, 0.8177], ["O", 0.9017, 0.5301, 0.4507], ["Hf", 0.4575, 0.6688, 0.6187], ["Hf", 0.3479, 0.731, 0.3502], ["Ta", 0.618, 0.5299, 0.5252], ["O", 0.3725, 0.1391, 0.4208], ["H", 0.7211, 0.6547, 0.3449], ["H", 0.7274, 0.8324, 0.3208], ["H", 0.8894, 0.5928, 0.3036], ["H", 0.5929, 0.3839, 0.2375], ["H", 0.5968, 0.7644, 0.911], ["H", 0.6078, 0.0393, 0.886], ["H", 0.2082, 0.127, 0.9188], ["H", 0.6946, 0.0848, 0.8303]]}, "definitions": "The barrier for holes is the channel's valence edge less the insulator's, and that for electrons is the insulator's conduction edge less the channel's. By our own rule, the glass's valence edge passes over one filled level for every 20 anions, which in oxides usually puts it 0.2 to 0.7 eV under the highest, and with nitrogen can put it further. Its conduction edge passes over up to as many empty levels that are spread over fewer than ten atoms.", "run_times": ["r²SCAN and HSE06 on the channel in our DFT code, 2 runs (3 to 12 atoms): 8 to 30 s each on 16 vCPUs (AMD EPYC, Intel Xeon).", "melt, quench and vibrations of the glass with PET-MAD, 6 runs (104 atoms): 1,465 to 3,469 s each on 4 vCPUs (AMD EPYC, Intel Xeon).", "r²SCAN relaxation of the glass in our DFT code, 6 runs (104 atoms): 164 to 480 s each on 16 vCPUs (AMD EPYC).", "levels of the glass in our DFT code, once with HSE06 and twice with dielectric-dependent PBE0, 6 runs (104 atoms): 425 to 805 s each on 16 vCPUs (AMD EPYC, Intel Xeon).", "melt and quench of the film with PET-MAD, 16 runs (119 atoms): 692 to 2,290 s each on 4 vCPUs (AMD EPYC, Intel Xeon).", "relaxation of the sheet on the film with PET-MAD and D3, 16 runs (155 atoms): 461 to 688 s each on 4 vCPUs (AMD EPYC).", "r²SCAN+rVV10 relaxation of the stack in our DFT code, 16 runs (155 atoms): 71 to 231 s each on 16 vCPUs (AMD EPYC, Intel Xeon)."]}